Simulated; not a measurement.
{"formula": "LaCu3S3", "space_group": "R-3", "property": "effective masses", "method": {"name": "r²SCAN without spin–orbit coupling or phonons, as the bare bands' conductivity masses, averaged over each edge's carriers at 300 K", "program": "The DFT code and BoltzTraP2 26.3.1", "known_error": "In our tests against HSE06 with spin–orbit coupling, r²SCAN's mean masses were 8% off for the electrons of 12 semiconductors and 13% off for the holes of nine, which were mostly too light."}, "notes": ["A carrier's mass is the harmonic mean over directions.", "The distance to the next band is the least at one k-point, among the states within 0.1 eV of the edge.", "Spin–orbit coupling splits a degenerate valence top, and can make the holes' density-of-states mass lighter.", "Coordinates of k are in the reciprocal axes of the conventional cell.", "The remaining notes are on the crystal's structure and ground state.", "r²SCAN puts Cu's and Ag's filled d levels too high, so such a compound's gap is typically 0.6 to 1.1 eV too narrow, and can close."], "structure": {"cell": {"a": 6.753, "c": 20.017}, "sites": [["La", "6c", 0, 0, 0.1665], ["Cu", "18f", -0.0002, 0.3397, 0.6244], ["S", "18f", 0.0004, 0.3307, 0.4106]], "relaxed_in": "r²SCAN", "starting_structure": "a calculated one, made by putting other elements into a structure from the Materials Project or the Crystallography Open Database and relaxing it with the learned potential PET-OMat"}, "values": {"electron_mass_mₑ": 0.88, "electron_masses_by_direction_mₑ": {"in the ab plane": 0.99, "along c": 0.72}, "electron_density_of_states_mass_mₑ": 2.1, "effective_density_of_conduction_states_at_300_K_per_cm3": 7.7e+19, "conduction_bottom_at": "zone-boundary point k = (0.5, 0, 0.5)", "distance_to_the_next_conduction_band_eV": 0.24, "hole_mass_mₑ": 0.9, "hole_masses_by_direction_mₑ": {"in the ab plane": 0.72, "along c": 1.8}, "hole_density_of_states_mass_mₑ": 1.7, "effective_density_of_valence_states_at_300_K_per_cm3": 5.4e+19, "valence_top_at": "Γ", "distance_to_the_next_valence_band_eV": 0.0}, "ground_state": {"method": "r²SCAN", "program": "dft", "energy_above_hull_meV_per_atom": 38, "magnetic_order": "none"}, "notes_on_the_results": {"notes": ["Two bands meet at the valence top."]}, "run_times": {"this_property": ["r²SCAN single point with band energies (14 atoms, 50 k-points, bands at 36 k-points): 17 s on 4 vCPUs (AMD EPYC).", "r²SCAN single point with band energies, 5 runs (14 atoms, 50 k-points): from 16 s (bands at 264 k-points) to 26 s (bands at 320 k-points) on 16 vCPUs (AMD EPYC), summing to 1.7 min.", "BoltzTraP2, band interpolation and Boltzmann transport (14 atoms, 7 bands, 797 irreducible k-points): 32 s on 4 vCPUs (AMD EPYC).", "Together these used 30 vCPU-minutes."]}}